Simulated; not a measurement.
{"formula": "CrCoP2", "space_group": "Pmc2_1", "property": "magnetic ground state among collinear orders", "method": {"name": "r²SCAN", "program": "dft", "known_error": "On metals of V to Ni other than oxides and halides in our tests, it told rightly whether a magnet has a net moment or is an antiferromagnet in 82 of 96, made strong magnets' net moments 14% too large on average, and gave moments to 13 of 22 that have no magnetic order. Its competing phases and elements may have used any of our builds. Put on one zero, their energies agreed within 0.13 meV per atom in nine of ten, but about one magnetic run in fifty ended in another state."}, "notes": ["The moments are spins alone, and a site's is that within a sphere whose radius is about 0.4 of its atom's shortest bond.", "A label such as P1 counts that element's sites, in the structure's order.", "r²SCAN puts the magnetic metals Cr, Fe and Co too low in energy beside many of their compounds, so one that has been made can seem unstable, most of all where that element is among its competing phases.", "Plain r²SCAN's moments in the antiferromagnetic metals that we tested were about right where the measured ones are large, but 1 to 2 μB too high where those are about 2 μB or less. Plain r²SCAN also gives moments, small or large, to many metals that have no magnetic order."], "caution": "Some of these results are doubtful; see the notes after them.", "values": {"magnetic_order": "antiferromagnetic", "kind_of_order_is_decided_in_this_method": true, "net_moment_μB_per_formula_unit": 0.0, "site_moments_μB": {"Cr": [1.64, -1.64], "P1": [0.05, -0.05]}, "list_of_orders": [{"order": "the ground state's order (spins opposed in none of the Cr–Cr pairs at 2.66 Å, all at 3.15 Å and all at 5.81 Å)", "energy_meV_per_magnetic_atom": -37}, {"order": "spins opposed in none of the Cr–Cr pairs at 2.66 Å, all at 3.15 Å and none at 5.81 Å", "energy_meV_per_magnetic_atom": -32}, {"order": "parallel spins", "energy_meV_per_magnetic_atom": 0}, {"order": "spins opposed in half of the Cr–Cr pairs at 2.66 Å, all at 3.15 Å and all at 5.81 Å", "energy_meV_per_magnetic_atom": 1.9}, {"order": "spins opposed in all of the Cr–Cr pairs at 2.66 Å, all at 3.15 Å and none at 5.81 Å", "energy_meV_per_magnetic_atom": 90}]}, "structure": {"cell": {"a": 3.195, "b": 5.767, "c": 5.205}, "sites": [["Cr", "2a", 0, 0.0501, 0], ["Co", "2b", 0.5, 0.4504, 0.0031], ["P", "2a", 0, 0.3317, 0.3135], ["P", "2b", 0.5, 0.1884, 0.69]], "relaxed_in": "r²SCAN", "starting_structure": "a calculated one, made by putting other elements into a structure from the Materials Project or the Crystallography Open Database and relaxing it with the learned potential PET-OMat"}, "ground_state": {"method": "r²SCAN", "program": "dft", "energy_above_hull_meV_per_atom": 33}, "notes_on_the_results": {"notes": ["By their coarse meshes of k-points, the list's energies can be several meV off.", "Spins are parallel out to 2.67 Å, and opposed in all of the Cr–Cr pairs at 3.19 Å and in all at 4.16 Å. The spins form alternating (110) layers, 2.8 Å apart.", "This is the lowest state found from 18 collinear starts. The list's distances and energies, per Cr, are from rougher runs with fewer k-points, on the structure relaxed from parallel spins. With the two compared states relaxed and with the full k-points, this state lies 45 meV per Cr below parallel spins. The list leaves out further states, from +14.1 up."]}}